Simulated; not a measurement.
{"formula": "ZnAlPS", "space_group": "R3m", "property": "refractive index and optical absorption", "method": {"name": "r²SCAN by independent particles, moved to HSE06's gap, without excitons, local fields, phonons or spin–orbit coupling", "program": "dft", "known_error": "In our tests on 54 crystals with direct gaps over 1.2 eV, it missed the refractive index measured below the gap by 3% on average, while Abbe numbers were about a quarter too high, and absorption near the edge was often only half the measured."}, "notes": ["The onsets share the error of HSE06's gap. In our tests on 150 semiconductors to which it gave 1 to 4 eV, HSE06 missed the measured gap by 0.3 eV on average, and was up to about 1 eV too narrow in ionic ones.", "The remaining notes are on the crystal's structure and ground state.", "The gap in r²SCAN is typically 20 to 30% too narrow, by our tests."], "values": {"refractive_index_at_long_wavelengths": 2.48, "electronic_permittivity": 6.16, "refractive_index_at_589_nm": 2.61, "birefringence_at_long_wavelengths": 0.005, "birefringence_at_589_nm": 0.006, "abbe_number": 16, "onset_of_direct_absorption_at_1_per_μm_eV": 3.44, "onset_above_band_gap_eV": 0.44, "onset_of_direct_absorption_at_10_per_μm_eV": 4.47, "direct_absorption_at_589_nm_per_μm": 0, "efficiency_of_an_ideal_solar_cell_0.5_μm_thick_by_direct_absorption_percent": 1.6}, "structure": {"cell": {"a": 3.847, "c": 18.768}, "sites": [["Zn", "3a", 0, 0, 0], ["Al", "3a", 0, 0, 0.4977], ["P", "3a", 0, 0, 0.1243], ["S", "3a", 0, 0, 0.6207]], "relaxed_in": "r²SCAN", "starting_structure": "a calculated one, made by putting other elements into a structure from the Materials Project or the Crystallography Open Database and relaxing it with the learned potential PET-OMat"}, "ground_state": {"method": "r²SCAN", "program": "dft", "energy_above_hull_meV_per_atom": 0, "magnetic_order": "none"}, "notes_on_the_results": {"notes": ["Every transition is moved up by 0.52 eV, which makes the least direct gap 3.12 eV, as in HSE06. The band gap in HSE06 is 3.00 eV, and without phonons nothing is absorbed between the two.", "The transition across r²SCAN's least direct gap, at Γ, is allowed: its Kane energy 2|p|²/m is 1.5 eV, as a mean over polarisations (2.2 across c and 0.00 along c). That is summed over the 2 transitions within about 0.03 eV of the lowest.", "Direct absorption that is under 1 per μm, but can still matter in a thick piece, begins at the least direct gap of 3.12 eV.", "Some polarisation reaches 1 per μm at 3.42 eV, and at 3.78 eV all of them do, a spread of 0.36 eV. By axis, it is first reached at 3.78 eV across c and 3.42 eV along c.", "Up to 10 eV, the mean ε₂, smoothed, has a peak of 16 at 6.0 eV.", "Sunlight (AM1.5G) offers 1.8 mA/cm² above the band gap of 3.00 eV, of which a film 500 nm thick on a mirror, with no reflection at its front, absorbs 0.7. With only the radiative loss of a perfect absorber with that gap, a film's efficiency would be 1.6%."]}, "run_times": {"this_property": ["HSE06 single point (4 atoms, 108 k-points): 22 s on 16 vCPUs (Intel Xeon).", "r²SCAN single point with independent-particle optics, 2 runs (4 atoms, 242 k-points): 6 s (1 k-point for the optics, 9 empty bands) and 60 s (17 empty bands) on 4 vCPUs (AMD EPYC).", "Together these used 10 vCPU-minutes."]}}